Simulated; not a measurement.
{"formula": "ZnSe", "space_group": "P6_3mc", "property": "Seebeck coefficient against doping and temperature", "of": {"carriers": "electrons"}, "method": {"name": "Boltzmann equation at a constant relaxation time, on r²SCAN's bands with spin–orbit coupling", "program": "The DFT code and BoltzTraP2 26.3.1"}, "notes": ["BoltzTraP2 interpolated the bands from 80 k-points that symmetry leaves distinct, and misses further points near the edges by about 1 meV.", "Each mass is that of one parabolic band with as many electrons and the same conductivity or Seebeck coefficient.", "The values without an axis are for grains of all orientations side by side.", "While one sign of carrier conducts, the coefficient depends on how the relaxation time changes with energy, and not on its length. The second set of values has scattering in proportion to the density of states, which in doped crystals missed measurements by more, nearly always falling short, and sometimes had the wrong sign.", "The highest power factor is sought among the dopings of 10¹⁷ to 10²¹ per cm³ that give the coefficient the carriers' own sign, and leave the Fermi level within 0.5 eV of the gap.", "Doping only moves the Fermi level in the static crystal's bands, which is crude at 10²¹ per cm³. Phonon drag and polarons are left out, and whether the crystal can be so doped or so heated isn't calculated.", "The remaining notes are on the crystal's structure and ground state.", "The gap in r²SCAN is typically 20 to 30% too narrow, by our tests."], "caution": "Some of these results are doubtful; see the notes after them.", "structure": {"cell": {"a": 4, "c": 6.57}, "sites": [["Zn", "2b", "1/3", "2/3", 0], ["Se", "2b", "1/3", "2/3", 0.374]], "relaxed_in": "r²SCAN", "starting_structure": "a measured one from the Crystallography Open Database"}, "values": {"net_doping_per_cm3": [1e+18, 1e+19, 1e+20, 1e+21], "seebeck_coefficient_microvolt_per_K": {"300 K": [-236, -83, -22, null], "600 K": [-325, -147, -44, null], "900 K": [-380, -194, -66, null]}, "seebeck_coefficient_with_scattering_by_density_of_states_microvolt_per_K": {"300 K": [-187, -50, -6, null], "600 K": [-271, -100, -13, null], "900 K": [-322, -139, -22, null]}, "seebeck_coefficient_by_axis_microvolt_per_K": {"a": {"300 K": [-236, -83, -22, null], "600 K": [-325, -146, -44, null], "900 K": [-380, -194, -65, null]}, "c": {"300 K": [-236, -83, -22, null], "600 K": [-326, -147, -45, null], "900 K": [-381, -195, -67, null]}}, "conductivity_over_relaxation_time_1e18_per_ohm_m_s": {"300 K": [0.21, 1.9, 14, null], "600 K": [0.19, 1.8, 14, null], "900 K": [0.18, 1.7, 13, null]}, "conductivity_over_relaxation_time_by_axis_1e18_per_ohm_m_s": {"a": {"300 K": [0.2, 1.8, 13, null], "600 K": [0.18, 1.7, 13, null], "900 K": [0.17, 1.6, 13, null]}, "c": {"300 K": [0.23, 2.1, 15, null], "600 K": [0.21, 2.0, 15, null], "900 K": [0.2, 1.9, 15, null]}}, "fermi_level_above_the_conduction_band_bottom_eV": {"300 K": [0.0, 0.12, 0.48, null], "600 K": [-0.06, 0.1, 0.47, null], "900 K": [-0.15, 0.06, 0.46, null]}, "conductivity_mass_in_electron_masses": {"300 K": [0.14, 0.15, 0.2, null], "600 K": [0.15, 0.15, 0.21, null], "900 K": [0.16, 0.16, 0.21, null]}, "seebeck_mass_in_electron_masses": {"300 K": [0.13, 0.13, 0.16, null], "600 K": [0.13, 0.14, 0.16, null], "900 K": [0.14, 0.14, 0.16, null]}, "highest_power_factor_over_relaxation_time_1e10_W_per_m_K2_s": {"300 K": 1.4, "600 K": 4.0, "900 K": 7.1}, "doping_at_that_power_factor_per_cm3": {"300 K": 4e+18, "600 K": 1e+19, "900 K": 2e+19}, "seebeck_coefficient_at_that_power_factor_microvolt_per_K": {"300 K": -135, "600 K": -134, "900 K": -136}, "gap_of_these_bands_eV": 1.8}, "ground_state": {"method": "r²SCAN", "program": "dft", "energy_above_hull_meV_per_atom": 0, "magnetic_order": "none"}, "notes_on_the_results": {"notes": ["The bands have a gap of 1.80 eV, against a gap of 1.92 eV without spin–orbit coupling.", "Within 0.3 eV of their bottom, the conduction bands have minima at Γ (one valley).", "A null Seebeck coefficient at one doping is where the Fermi level would lie over 0.5 eV beyond the gap, which wasn't calculated."], "on_the_method": {"known_error": "In our only tests with gaps over 1 eV in r²SCAN, on three oxides and TiCoSb, whose gaps reach 2.2 eV, it fell short of all 14 measured coefficients, typically by a third."}}, "run_times": {"this_property": ["r²SCAN+SOC single point with band energies, 4 runs (4 atoms, 144 k-points): from 13 s (bands at 3 k-points) to 24 s (bands at 48 k-points) on 4 vCPUs, summing to 71 s.", "BoltzTraP2, band interpolation and Boltzmann transport (4 atoms, 14 bands, 80 irreducible k-points): 21 s on 4 vCPUs (AMD EPYC).", "BoltzTraP2, band interpolation and search for valleys (4 atoms, 14 bands, 80 irreducible k-points): 17 s on 4 vCPUs (AMD EPYC).", "Together these used 7.3 vCPU-minutes."]}}